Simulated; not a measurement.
{"formula": "CoRh6Ir", "space_group": "P4/mmm", "property": "electric field gradients and quadrupole couplings", "method": {"name": "r²SCAN", "program": "dft", "known_error": "These runs use the DFT code's usual PAW data, as the ground state did."}, "notes": ["The gradients are for atoms at rest. Vzz is the tensor's principal value of largest size. A coupling is the size of eQVzz/h, for the isotope's tabulated quadrupole moment Q (Stone, IAEA, INDC(NDS)-0833, 2021). A site's number counts its element's sites in the structure's order.", "Spin–orbit coupling is left out, which can move the gradients at and beside Ir. In our tests it moved some heavy elements' by next to nothing, and Bi's in Bi₂Se₃ by over half.", "The gradients are those of the magnetic state, whose order, uneven filling of the orbitals or slight distortion can give a site a gradient or an asymmetry that the structure's symmetry forbids. Where it makes a site's atoms differ, the largest is given. An NQR line leaves out the hyperfine field of that order, which would split it.", "The remaining notes are on the crystal's structure and ground state.", "r²SCAN puts the magnetic metals Cr, Fe and Co too low in energy beside many of their compounds, so one that has been made can seem unstable, most of all where that element is among its competing phases.", "A non-collinear magnetic order, of which none was calculated, may be lower.", "r²SCAN can give a metal moments that are too large, or that the real one lacks, and can choose the wrong order."], "caution": "Some of these results are doubtful; see the notes after them.", "values": {"sites": {"Co": {"Vzz_1e21_V_per_m2": 5.17, "asymmetry": 0.0, "isotope": "59Co", "quadrupole_coupling_size_MHz": 52.5, "highest_NQR_line_MHz": 11.3}, "Rh1": {"Vzz_1e21_V_per_m2": 2.56, "asymmetry": 0.87}, "Rh2": {"Vzz_1e21_V_per_m2": -1.3, "asymmetry": 0.33}, "Ir": {"Vzz_1e21_V_per_m2": 2.74, "asymmetry": 0.0, "Vzz_axis": "along c", "isotope": "191Ir", "quadrupole_coupling_size_MHz": 54.1, "highest_NQR_line_MHz": 27.0}}}, "structure": {"cell": {"a": 5.357, "c": 3.771}, "sites": [["Co", "1a", 0, 0, 0], ["Rh", "2f", 0, 0.5, 0], ["Rh", "4k", 0.2486, 0.2486, 0.5], ["Ir", "1c", 0.5, 0.5, 0]], "relaxed_in": "r²SCAN", "starting_structure": "a calculated one from the Alexandria database"}, "ground_state": {"method": "r²SCAN", "program": "dft", "energy_above_hull_meV_per_atom": 21, "magnetic_order": "antiferromagnetic"}, "notes_on_the_results": {"notes": ["At Ir, a coarser mesh of k-points changes the gradient by 13%.", "By Löwdin's projections in the DFT code, Ir's d orbitals hold 7.80 electrons, and dxy + dx²−y² − (dxz + dyz)/2 − dz² is +0.01, with z along the axis of Vzz. These counts move charge from anions to cations, so they compare only between sites with like neighbours, and to about 0.03 electron. A positive imbalance makes Vzz more positive, but uneven p orbitals, which aren't counted, often outweigh it.", "The gradient at Ir is less sure than the known error says.", "At Co, Rh1 and Rh2, a coarser mesh of k-points may change the gradient by up to a quarter, or by 0.04 × 10²¹ V/m² where it is small.", "Where the asymmetry is near 1, Vzz's sign and axis say little."]}, "run_times": {"this_property": ["r²SCAN single point with electric field gradients (16 atoms, 882 k-points, spin-polarised): 70 s on 16 vCPUs (Intel Xeon).", "r²SCAN single point with electric field gradients on a coarser k-mesh as a check (16 atoms, 400 k-points, spin-polarised): 2.8 min on 4 vCPUs (Intel Xeon).", "r²SCAN single point (16 atoms, 400 k-points, spin-polarised): 67 s on 16 vCPUs (AMD EPYC).", "Together these used 48 vCPU-minutes."]}}